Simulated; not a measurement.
{"formula": "Cu3AsO4", "space_group": "I-42m", "property": "vacancy", "of": {"defect": "As vacancy", "charge": 0}, "method": {"name": "r²SCAN supercell, relaxed in a fixed cell", "program": "dft", "known_error": "In 25 pure metals the vacancy's energy was 0.3 eV from the measured one on average and up to 1.1 eV off; no alloy or metallic compound was checked, and of magnetic compounds only two oxides, whose O vacancies were 0.3 and 0.9 eV too high."}, "notes": ["The remaining notes are on the crystal's structure and ground state.", "r²SCAN binds monovalent Cu in oxides too weakly against divalent Cu and the metal, by about 0.1 eV for each Cu atom in our test against measurement. So it makes Cu₂O unstable against CuO and Cu, though the real one is stable.", "r²SCAN puts Cu's and Ag's filled d levels too high, so such a compound's gap is typically 0.8 to 1.5 eV too narrow, and can close."], "values": {"formation_energy_with_its_atom_put_in_its_element_eV": null, "element_as": null, "change_of_net_moment_muB": null}, "structure": {"cell": {"a": 4.576, "c": 9.147}, "sites": [["Cu", "2a", 0, 0, 0], ["Cu", "4d", 0, 0.5, 0.25], ["As", "2b", 0, 0, 0.5], ["O", "8i", 0.2169, 0.2169, 0.3911]], "relaxed_in": "r²SCAN", "starting_structure": "a calculated one from the Open Quantum Materials Database"}, "ground_state": {"method": "r²SCAN", "program": "dft", "energy_above_hull_meV_per_atom": 157, "magnetic_order": "none"}, "notes_on_the_results": {"notes": ["Its energy isn't settled. Of the 45 atoms over 5.0 Å away, it moves 6 by more than the 0.5 Å that is allowed. The largest such move is Cu's 0.60 Å, so the supercell may be too small for it, or the crystal unstable. The crystal itself has a lower form, into which the defect lets it relax. With the atom put back, the supercell of 80 atoms relaxes to 32 meV per atom under the crystal, or 2.58 eV in all. There Cu has moved furthest, by 0.83 Å, and to within 0.1 Å the space group is P1. It seems to shift the Fermi level of so small a supercell, which can make its energy far too high. In a supercell of 80 atoms that repeats every 10.2 Å, the calculation gave 1.45 eV for the vacancy, against black As (space group Cmce, not its usual form). The vacancy is set against the supercell relaxed without it, which lies 2.58 eV under the undistorted crystal. The cell's net moment changed by 4.94 μB. A lone vacancy's energy in this crystal may be very different, so nothing here counts as a value. A learned potential (PET-OMat) finds the crystal itself ready to distort, as DFT does, so DFT started from the undistorted crystal. Other minima weren't looked for, and one may be lower."]}, "run_times": {"this_property": ["The learned potential PET-OMat, relaxations of a supercell with a vacancy (79 atoms, 1 defect position): 3.4 min on 16 vCPUs (AMD EPYC).", "r²SCAN relaxation in a fixed cell, 3 runs (18 k-points): from 3.9 min (79 atoms, 15 steps) to 8.2 min (79 atoms, spin-polarised, 10 steps) on 16 vCPUs, summing to 16 min.", "r²SCAN single point, 6 runs: from 2.0 min (79 atoms, 18 k-points, spin-polarised) to 15 min (79 atoms, 150 k-points, spin-polarised) on 16 vCPUs (AMD EPYC), summing to 30 min.", "r²SCAN single point, 2 runs (8 atoms): 27 s (180 k-points) and 2.6 min (1,500 k-points) on 4 vCPUs (Intel Xeon).", "Together these used 14 vCPU-hours.", "Its runs, timed or not, include those on the perfect crystal, but not any shared ones behind its element's energy."]}}